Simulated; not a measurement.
{"series": "A radical breaks one of a surface atom's bonds (the etchant: X; the surface: Si(100)-(2×1), with one X on each dimer atom; the site: 1; the bond: to *Ge (a back bond); the atom's end groups: X; the atom's bonds to the solid: 3; the atom that the radical attacks: the reacting one; the atom's replaced neighbours: 1 Ge)", "what_changes": "the halogen X", "about": "These values are gathered from the members' own records, and the series may have further members that aren't given here. A pair of members is compared in the methods that have both. The methods disagree on it if two put it in opposite orders, each by more than any stated margin, and it's otherwise too close to tell if one is within that margin. Signs are counted likewise. A percentage is null where the mean size is within the margin. Agreement between methods doesn't show that they're right.", "quantities": [{"quantity": "the reaction energy, in eV", "methods_and_checks": [{"for": ["F"], "about": "Plane-wave PAW DFT on slabs in the DFT code, with no zero-point terms. A learned potential proposed the structures, r²SCAN+rVV10 converged them, and any other method is a single point on those. For five abstractions of H from silanes and germane by H or Br atoms in the gas, whose measured activation energies are 0.03 to 0.22 eV, r²SCAN+rVV10 and HSE06-D3(BJ) gave no barrier, and CCSD(T) on r²SCAN+rVV10's paths was 67% too low, so all missed our mark. The highest step of one atom's removal didn't predict the measured activation energies of eight whole etches of Si and SiO₂, and missed our mark. Three of those, all by halogens or their atoms, had a stage for which no path to a stable product was found, and the other five were off by 0.8 eV on average (about 80%). RPBE has no dispersion term, so can put a state that dispersion binds, as it does a large adsorbed molecule, far too high. The methods' agreement is therefore also counted without it. A value “on a cluster” is a hybrid's on the slab, corrected to the named method on a cluster that is cut from it, and so isn't independent of that hybrid's."}, {"for": ["Cl"], "about": "Plane-wave PAW DFT on slabs in the DFT code, with no zero-point terms. A learned potential proposed the structures, r²SCAN+rVV10 converged them, and any other method is a single point on those. For five abstractions of H from silanes and germane by H or Br atoms in the gas, whose measured activation energies are 0.03 to 0.22 eV, r²SCAN+rVV10 and HSE06-D3(BJ) gave no barrier, and CCSD(T) on r²SCAN+rVV10's paths was 67% too low, so all missed our mark. The highest step of one atom's removal didn't predict the measured activation energies of eight whole etches of Si and SiO₂, and missed our mark. Three of those, all by halogens or their atoms, had a stage for which no path to a stable product was found, and the other five were off by 0.8 eV on average (about 80%). RPBE has no dispersion term, so can put a state that dispersion binds, as it does a large adsorbed molecule, far too high. The methods' agreement is therefore also counted without it."}], "members": [{"member": "F", "note": "Its own record lists a doubt.", "r²SCAN+rVV10": -3.87, "CCSD(T) on a cluster": -3.64, "HSE06-D3(BJ)": -3.58, "rev-vdW-DF2": -4.01, "RPBE": -3.5, "ωB97M-V on a cluster": -3.76}, {"member": "Cl", "note": "Its own record lists a doubt. One of its states has partly filled levels, and so no true spin state.", "r²SCAN+rVV10": -1.55, "HSE06-D3(BJ)": -1.46, "rev-vdW-DF2": -1.58, "RPBE": -0.84}], "agreement": {"margin": 0.03, "all methods but CCSD(T) on a cluster and RPBE and ωB97M-V on a cluster": {"on_each_member's_sign": {"agree": 2, "disagree": 0}, "on_each_pair's_order": {"agree": 1, "disagree": 0}}, "all methods": {"on_each_member's_sign": {"agree": 2, "disagree": 0}, "on_each_pair's_order": {"agree": 1, "disagree": 0}}, "HSE06-D3(BJ) against r²SCAN+rVV10": {"on_each_member's_sign": {"agree": 2, "disagree": 0}, "on_each_pair's_order": {"agree": 1, "disagree": 0}, "mean_difference": 0.19, "mean_absolute_difference_as_percent_of_the_mean_size": 7.0, "mean_absolute_difference_in_changes_between_members_as_percent_of_their_mean_size": 8.6}, "rev-vdW-DF2 against r²SCAN+rVV10": {"on_each_member's_sign": {"agree": 2, "disagree": 0}, "on_each_pair's_order": {"agree": 1, "disagree": 0}, "mean_difference": -0.085, "mean_absolute_difference_as_percent_of_the_mean_size": 3.1, "mean_absolute_difference_in_changes_between_members_as_percent_of_their_mean_size": 4.7}, "RPBE against r²SCAN+rVV10": {"on_each_member's_sign": {"agree": 2, "disagree": 0}, "on_each_pair's_order": {"agree": 1, "disagree": 0}, "mean_difference": 0.54, "mean_absolute_difference_as_percent_of_the_mean_size": 19.9, "mean_absolute_difference_in_changes_between_members_as_percent_of_their_mean_size": 14.7}}}]}